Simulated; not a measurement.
{"formula": "ScInO3", "space_group": "R-3", "property": "self-trapping of a carrier as a small polaron", "of": {"carrier": "electron"}, "method": {"name": "r²SCAN supercell at one k-point, searched from several distortions in PBEsol, with the carrier's self-interaction avoided by taking its energy from an orbital of the distorted, neutral cell and its forces from a run with a twentieth of it, and corrected for the cell's size", "program": "VASP 6.6.1, with our DFT code for the permittivities, and pydefect 0.10.1 for the correction", "known_error": "In 34 cases in oxides and halides, of which only three were free holes, it agreed with measurement on whether a carrier traps itself."}, "notes": ["A starting distortion around a single atom was calculated for In and Sc, and for no other element.", "The remaining notes are on the crystal's structure and ground state.", "The gap in r²SCAN is typically 20 to 30% too narrow, by our tests."], "structure": {"cell": {"a": 5.418, "c": 14.408}, "sites": [["Sc", "6c", 0, 0, 0.1455], ["In", "6c", 0, 0, 0.3579], ["O", "18f", 0.0082, 0.3029, 0.7519]], "relaxed_in": "r²SCAN", "starting_structure": "a calculated one from the Open Quantum Materials Database"}, "values": {"trapping_energy_eV": 0.0}, "ground_state": {"method": "r²SCAN", "program": "our DFT code", "energy_above_hull_meV_per_atom": 37, "magnetic_order": "none"}, "notes_on_the_results": {"notes": ["The supercell has 60 atoms, and its images lie 9.6 Å apart. In that cell, at one mean-value k-point, away from Γ, VASP relaxed three starting distortions with PBEsol, and then with r²SCAN the lowest that stayed localised and the likeliest that didn't. In r²SCAN, at that k-point, the undistorted cell's lowest empty orbital is 38% on O, 36% on In and 26% on Sc, counting only what lies within spheres about the atoms, which would miss much of it if it is s-like.", "No self-trapped electron was found. Held on a single In (one with 6 O neighbours), it costs 0.23 eV more than a free electron at the conduction-band bottom, and is on the verge of spreading out. So the trapping energy is given as 0. A large polaron, wider than the cell, isn't ruled out."]}, "run_times": {"this_property": ["Our DFT code, r²SCAN single point (10 atoms, 98 k-points): 6 s on 4 vCPUs (Intel Xeon 6975P-C).", "Our DFT code, r²SCAN DFPT Γ-point phonons, permittivity and Born charges with their ground state (10 atoms, 98 k-points, further k-points of its own for the field's response): 34 s on 4 vCPUs (Intel Xeon Platinum 8488C).", "pydefect, finite-size charge corrections, 4 runs: 3 to 4 s each on 4 vCPUs (AMD EPYC), summing to 13 s."]}}